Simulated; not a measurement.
{"formula": "Mg2Ir5InB2", "space_group": "P4/mbm", "property": "electric field gradients and quadrupole couplings", "method": {"name": "r²SCAN", "program": "dft", "known_error": "These runs use's own PAW data, which differ from the ground state's."}, "notes": ["The gradients are for atoms at rest. Vzz is the tensor's principal value of largest size. A coupling is the size of eQVzz/h, for the isotope's tabulated quadrupole moment Q (Stone, IAEA, INDC(NDS)-0833, 2021). A site's number counts its element's sites in the structure's order.", "Spin–orbit coupling is left out, which can move the gradients at and beside Ir and In. In our tests it moved some heavy elements' by next to nothing, and Bi's in Bi₂Se₃ by over half."], "caution": "Some of these results are doubtful; see the notes after them.", "values": {"sites": {"Mg": {"Vzz_1e21_V_per_m2": -0.23, "asymmetry": 0.69, "isotope": "25Mg", "quadrupole_coupling_size_MHz": 1.12, "highest_NQR_line_MHz": 0.311}, "Ir1": {"Vzz_1e21_V_per_m2": -10.1, "asymmetry": 0.3, "Vzz_axis": "at right angles to c", "isotope": "191Ir", "quadrupole_coupling_size_MHz": 198, "highest_NQR_line_MHz": 101}, "Ir2": {"Vzz_1e21_V_per_m2": -8.23, "asymmetry": 0.99, "isotope": "191Ir", "quadrupole_coupling_size_MHz": 162, "highest_NQR_line_MHz": 93.4}, "In": {"Vzz_1e21_V_per_m2": 6.17, "asymmetry": 0.0, "isotope": "115In", "quadrupole_coupling_size_MHz": 115, "highest_NQR_line_MHz": 19.2}, "B": {"Vzz_1e21_V_per_m2": 0.36, "asymmetry": 0.37, "isotope": "11B", "quadrupole_coupling_size_MHz": 0.353, "highest_NQR_line_MHz": 0.18}}}, "structure": {"cell": {"a": 9.633, "c": 2.96}, "sites": [["Mg", "4g", 0.1775, 0.6775, 0], ["Ir", "2c", 0, 0.5, 0.5], ["Ir", "8j", 0.0713, 0.2241, 0.5], ["In", "2a", 0, 0, 0], ["B", "4g", 0.3776, 0.8776, 0]], "relaxed_in": "r²SCAN", "starting_structure": "a calculated one from the Alexandria database"}, "ground_state": {"method": "r²SCAN", "program": "dft", "energy_above_hull_meV_per_atom": 0, "magnetic_order": "none"}, "notes_on_the_results": {"notes": ["At Ir1, a coarser mesh of k-points changes the gradient by 19%.", "At Ir2, a coarser mesh of k-points changes the gradient by 16%.", "By Löwdin's projections in the DFT code, Ir1's d orbitals hold 8.04 electrons, and dxy + dx²−y² − (dxz + dyz)/2 − dz² is +0.32, with z along the axis of Vzz; Ir2's d orbitals hold 8.17 electrons, and dxy + dx²−y² − (dxz + dyz)/2 − dz² is +0.10, with z along the axis of Vzz. These counts move charge from anions to cations, so they compare only between sites with like neighbours, and to about 0.03 electron. A positive imbalance makes Vzz more positive, but uneven p orbitals, which aren't counted, often outweigh it.", "The gradient at Ir1 and Ir2 is less sure than the known error says.", "At Mg, In and B, a coarser mesh of k-points may change the gradient by up to a quarter, or by 0.04 × 10²¹ V/m² where it is small.", "Where the asymmetry is near 1, Vzz's sign and axis say little."]}, "run_times": {"this_property": ["r²SCAN single point with electric field gradients (20 atoms, 700 k-points): 2.6 min on 4 vCPUs (Intel Xeon).", "r²SCAN single point with electric field gradients on a coarser k-mesh as a check (20 atoms, 324 k-points): 28 s on 4 vCPUs (Intel Xeon).", "r²SCAN single point (20 atoms, 324 k-points): 34 s on 16 vCPUs (Intel Xeon).", "Together these used 22 vCPU-minutes."]}}